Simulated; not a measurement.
{"defect": "a vacancy of O", "passivant": "F", "place": "1.8 Å into the amorphous Al₂O₃ from interface 1, the upper As-terminated (001) face of GaAs under Al₂O₃", "stack": "Al₂O₃ on As-terminated GaAs(001)", "series": ["the passivants of one O vacancy (at O189, a vacancy of O) in a stack of Al₂O₃ on As-terminated GaAs(001), by the passivant"], "model": "The clean cell has 242 atoms and is 11.3 × 11.3 Å in the plane. It repeats 19 Å of GaAs and 12 Å of amorphous Al₂O₃, with no vacuum. The cell is a periodic stack of 19 Å of GaAs(001), at its own r²SCAN lattice in the plane, and 12 Å of amorphous Al₂O₃, of about 3.1 g/cm³. The channel's two faces have 12 As–Al and 4 As–H bonds, and 4 As–As between their own atoms. The film has just enough oxygen to close every shell. The learned potentials NEP89 and PET-MAD melted the film and cooled it over about 110 ps, with restraints that kept the faces' chosen bonds, the layers and a small dipole, and kept it from crystallising. It was chosen from several such quenches for a clean gap and a weak field in the channel, in r²SCAN. r²SCAN made and undid 24 defects in it, to let it settle, and relaxed its atoms and its period. A real interface has many local structures, and this is only one model. Its faces' As was allowed to bond to the film's metal but not to O, which sets a large dipole. Eight As atoms there are threefold. In HSE06 the film's bands, and probably its defects' levels with them, lie 1.0 eV lower against the channel than on a cation-terminated (001) face, and the barrier for electrons is 0.4 eV in place of 1.4. Measured barriers are nearer the latter.", "method": "Plane-wave PAW DFT in our DFT code, with waves that fade out about a cutoff of 510 eV and end at 561, the one k-point (¼, ¼, ¼) and 0.01 eV of Gaussian smearing. The meta-GGA r²SCAN and the screened hybrid HSE06 each relaxed all the atoms, at a fixed lattice. The learned potential PET-MAD, which knows no charge, relaxed 56 starts of the bare defect and 48 with the passivant, and proposed their forms. Rough neutral single points, and then the relaxed states' orbitals, suggested which charges could be stable with the Fermi level between about -1.6 and 1.5 eV on HSE06's scale below. No charge past ±4 was tried, nor past ±2 in a cell that differs from the clean one only by an O atom or an added H. r²SCAN relaxed the likeliest forms, and any that were built by rule, with the charge +2, 0, −1 or −2 when bare and +1, 0 or −1 with the passivant. In each charge that the bare defect or the passivated one held, it also relaxed any new form among the lowest two that another learned potential found from those forms and 32 or more distortions. For the bare and the passivated defect that search had two rounds, whose starts and forms are counted together, repeats included. The second had more and other distortions, and handed up to twice as many forms to r²SCAN. HSE06 relaxed the lowest of them, and further starts. Each charge's lowest state was then solved again with a free spin and a search for lower electronic states. A charge counts only if it stays at the defect, and its periodic images are removed by this study's own solution of Komsa and Pasquarello's model for layered dielectrics. The single points are only of the charges that HSE06 holds. So small a cell can't show a shallow level. A layer's band edges are calculated apart, in the same functional on a k-mesh, and lined up by the potential at its inner atoms. They are the bulk material's, and lack a thin layer's confinement, though a monolayer's are those of the lone sheet. A crystal's have r²SCAN's shift from spin–orbit coupling, which nothing else has, and a glass's lie in the tails of its bands. No energy has vibrations or temperature.", "known_errors": "Against 10 measured activation energies of H₂'s reaction with dangling bonds and of the H's loss, with zero-point terms, HSE06 was 0.35 eV off on average (16% of their size). That missed our marks, but beat predicting no change between like cases. The others' mean misses were: HISS 0.36 eV (17%), r²SCAN 0.39 eV (18%). At the Si and Ge of a channel, its barriers counted from H₂ in the gas were on average 0.33 eV too low (21%), and its energies to free an H atom 0.48 eV too high (18%). Some of the measured barriers count from H₂ dissolved in the oxide, which could move that first error by 0.1 eV (6%) either way. Those are all in Si, SiGe, SiC or SiO₂, and no other material's, passivant's or step's energy was checked. r²SCAN's anharmonic X–H stretches were on average 2.6% from 12 measured ones, some of them on free surfaces. That failed our check, as it did no better between like cases than predicting no change. Against 10 measured levels of dangling bonds at Si and SiC under SiO₂, HSE06 was 0.58 eV off on average (28% of the gap). That failed our check, as it did no better between like cases than predicting no change. On Si its +1/0 levels were on average 0.31 eV too low (28%), and its 0/−1 levels 0.13 eV too high (12%). Against 46 measured levels of main-group defects in bulk crystals, placed in the middle of such stacks' channels, HSE06 gave a value for 43, and was 0.13 eV off on average (7% of the gap). That missed our marks, but beat predicting no change between like cases. Against 24 measured levels of transition metals placed likewise, HSE06 was 0.18 eV off on average (13% of the gap). That passed our check. Against 9 measured levels in insulators, which are less surely assigned, HSE06 gave a value for 7, and was 0.54 eV off on average (8% of the insulator's calculated gap), mostly too low. That missed our marks, but beat predicting no change between like cases. Against 36 measured valence offsets at insulators, HSE06 was 0.73 eV off on average (36% of their size), mostly too low. That missed our marks, but beat predicting no change between like cases. HSE06's isotropic hyperfine couplings were a median of 22% from 9 measured ones. That missed our marks, but beat predicting no change between like cases. This stack's HSE06 barrier for holes from GaAs into amorphous Al₂O₃, as a mean over its interfaces, is 1.01 eV (36%) over the median of 3 laboratories' measurements, which span 0.7 eV. This stack's HSE06 barrier for electrons from the valence edge of GaAs into amorphous Al₂O₃, as a mean over its interfaces, is 1.87 eV (54%) under the median of 2 laboratories' measurements. A 4×4 k-mesh moved r²SCAN's formation energies of seven defects by up to 0.03 eV (about 1%) in a stack on Si that is 12 Å wide, and a Si vacancy's by 0.18 eV (about 5%) in one of 11 Å. The search for forms had one round unless the method says two, and it can miss a lower one, above all in a glass. After one round, a harder search put some charge over 0.1 eV lower in r²SCAN in 18 of 70 random defects, by 0.55 eV on average (19% of those formation energies) and up to 1.3. After two, a third round did so in 8 of 50 others, by 0.47 eV on average (23% of those formation energies) and up to 1.0. A state with fewer than two unpaired electrons had our DFT code's light search for lower electronic states, and its standard one lowered none of 180 such states. In 139 defects, VASP's r²SCAN levels on the same structures differed by 0.02 eV on average (0.8% of the first layer's HSE06 gap). In 73 cases drawn at random, a wider search from another seed found a passivated form over 0.1 eV lower in r²SCAN for 21, by up to 3.44 eV (74% of its binding energy). In 69 cases, VASP's r²SCAN binding energy on the same structures differed by 0.03 eV on average (0.5%).", "notes": ["The lone interstitial: In HSE06's charge −1 it brings the new bond Al191–F243.", "Bare: No vacancy was annealed. An ionic glass can close up around an ionised one, so charge +2 may reach lower forms, which would raise its levels. In two bulk cells of amorphous IGZO, anneals gained 0.5 to 0.9 eV, though much of that may have been the glass's own ageing.", "Bare: The defect may have further levels in its own layer's wider gap, since a charge whose orbital lies in the bands of GaAs can't be kept on it here.", "Bare: A level within about 1 eV of an edge of amorphous Al₂O₃ may be that of a carrier which the glass traps by itself, beside the defect.", "Bare: At a level outside the gap of GaAs, one of the two charges would in time give its carrier to those bands. It stays at the defect here, since this thin cell's gap is wider or its own atoms hold it.", "With the passivant: In HSE06 these atoms have left their sites in the clean stack, by up to 1.6 Å: in charge −1, F243. The energies and levels of such a charge include that rearrangement.", "With the passivant: The defect may have further levels in its own layer's wider gap, since a charge whose orbital lies in the bands of GaAs can't be kept on it here.", "With the passivant: A level within about 1 eV of an edge of amorphous Al₂O₃ may be that of a carrier which the glass traps by itself, beside the defect.", "With the passivant: In charge −1 it lies 3.1 Å into the amorphous Al₂O₃ from interface 1, the upper As-terminated (001) face of GaAs under Al₂O₃."], "conventions": "Edges, levels and orbitals count from each functional's own valence edge of GaAs, where that layer comes nearest to the bare defect, though a lone interstitial inside that layer counts from the edge at its own place. A built-in field makes that edge vary with depth, which moves any energy that changes the charge. A binding energy is what it takes to remove the passivant, and a reaction energy is negative where passivation gives energy off. An energy at an edge or at mid-gap has the Fermi level there in GaAs, and each defect in its lowest held charge. Atoms keep their numbers in the clean stack, added ones follow those, and z runs across the layers. Each near atom is at its periodic image nearest the defect, so a bond may cross the cell's edge. An IAO charge is an atom's charge in our DFT code's intrinsic atomic orbitals.", "band_edges_eV": {"HSE06": {"GaAs": {"valence": 0.0, "conduction": 1.25}, "amorphous Al₂O₃": {"valence": -3.96, "conduction": 1.48}}, "HISS": {"GaAs": {"valence": 0.0, "conduction": 1.62}, "amorphous Al₂O₃": {"valence": -4.55, "conduction": 1.95}}, "TASK": {"GaAs": {"valence": 0.0, "conduction": 1.56}, "amorphous Al₂O₃": {"valence": -3.68, "conduction": 2.44}}, "r²SCAN": {"GaAs": {"valence": 0.0, "conduction": 0.85}, "amorphous Al₂O₃": {"valence": -3.32, "conduction": 1.05}}, "G₀W₀ from HSE06, in the bulk crystal, on HSE06's scale, with no like correction to the defect's levels": {"known_error": "G₀W₀'s edges aren't shown to be better than the hybrids'.", "GaAs": {"valence": -0.58, "conduction": 0.91}}}, "binding_energy_eV": {"against a free F atom": {"with both in charge −1": {"HSE06": 6.22, "HISS": 6.49, "r²SCAN": 6.49}, "at the valence edge": {"HSE06": 5.81, "HISS": 6.15, "r²SCAN": 5.96}, "at mid-gap": {"HSE06": 5.33, "HISS": 5.62, "r²SCAN": 5.68}, "at the conduction edge": {"HSE06": 5.96, "HISS": 6.43, "r²SCAN": 6.11}}, "against interstitial F, as found at one place 5.4 Å into the amorphous Al₂O₃": {"at the valence edge, where HSE06 gives that the charge −1": {"HSE06": 1.72, "r²SCAN": 1.35}, "at mid-gap, where HSE06 gives that the charge −1": {"HSE06": 0.62, "r²SCAN": 0.65}, "at the conduction edge, where HSE06 gives that the charge −1": {"HSE06": 0.62, "r²SCAN": 0.65}}}, "reaction_energy_at_mid-gap_eV": {"exchanging atoms with F₂ molecules": {"HSE06": -4.56, "HISS": -4.97, "r²SCAN": -4.83}, "from HF, giving off 1/2 H₂": {"HSE06": -1.65, "HISS": -1.93, "r²SCAN": -2.01}}, "effect on the gap of GaAs": {"bare, it is neutral across the gap; with the passivant, it has a deep level in the gap": ["HSE06", "HISS", "r²SCAN"], "bare, it has a deep level in the gap; with the passivant, it has a deep level in the gap": ["TASK"]}, "lowest_held_charges_as_the_Fermi_level_rises_through_that_gap": {"bare": {"HSE06": ["0"], "HISS": ["0"], "TASK": ["0", "−1", "−2"], "r²SCAN": ["0"]}, "passivated": {"HSE06": ["+1", "−1"], "HISS": ["+1", "−1"], "TASK": ["+1", "−1"], "r²SCAN": ["+1", "−1"]}}, "charge_transition_levels_eV": {"bare": {"0/−1, which are never the lowest together in HSE06": {"HSE06": 1.51, "HISS": 1.68, "TASK": 1.43, "r²SCAN": 1.24}, "0/−2": {"HSE06": 1.47, "HISS": 1.67, "TASK": 1.44}, "−1/−2, which are never the lowest together in HSE06": {"HSE06": 1.42, "HISS": 1.67, "TASK": 1.44}}, "passivated": {"+1/−1": {"HSE06": 0.55, "HISS": 0.67, "TASK": 0.6, "r²SCAN": 0.35}}}, "agreement_of_the_functionals": {"spread_of_the_binding_energy_at_mid-gap": "0.35 eV, or 7% of HSE06's binding energy", "all_give_the_reaction_with_the_elements_one_sign": true}, "bare_at_mid-gap_in_HSE06": [{"charge": "0", "net_spin_moment_mu_B": 0, "atoms": [{"atom": "Al119", "bonds_angstrom": {"O241": 1.815, "O164": 1.834, "O238": 1.867, "Al242": 2.576}, "bond_angles_degrees": [91.9, 93.9, 97.3, 113.5, 117.2, 135.5], "iao_charge": 0.89, "iao_charge_in_the_clean_stack": 1.36}, {"atom": "Al242", "bonds_angstrom": {"O155": 1.818, "O188": 1.872, "As100": 2.458, "Al119": 2.576}, "bond_angles_degrees": [89.3, 95.5, 110.7, 112.0, 112.5, 129.1], "iao_charge": 0.7, "iao_charge_in_the_clean_stack": 1.1}, {"atom": "Al192", "bonds_angstrom": {"O218": 1.765, "O164": 1.795, "O126": 1.869, "As103": 2.45}, "bond_angles_degrees": [96.2, 103.6, 112.2, 114.2, 114.3, 114.4], "iao_charge": 1.13, "iao_charge_in_the_clean_stack": 1.11}, {"atom": "O126", "bonds_angstrom": {"Al234": 1.755, "Al192": 1.869, "Al213": 1.998}, "bond_angles_degrees": [88.4, 129.9, 139.6], "iao_charge": -0.89, "iao_charge_in_the_clean_stack": -0.9}, {"atom": "Al152", "bonds_angstrom": {"O212": 1.738, "O168": 1.761, "O137": 1.774, "O167": 1.804}, "bond_angles_degrees": [88.9, 98.1, 101.8, 110.9, 111.0, 142.3], "iao_charge": 1.35, "iao_charge_in_the_clean_stack": 1.32}], "distances_across_the_defect_angstrom": {"Al119–Al242": 2.58, "Al119–Al192": 3.13, "Al242–Al192": 4.58}, "new_bonds_angstrom": {"Al119–Al242": 2.58, "O126–Al192": 1.87}, "broken_bonds_angstrom": {"O126–Al152": 2.78}, "largest_move_of_a_host_atom_angstrom": {"within 5 Å": 1.07, "beyond": 0.28}, "included_correction_for_periodic_images_eV": 0.0}], "higher_forms_with_the_passivant": {"charge +1": {"r²SCAN": [{"eV_higher": 0.22, "net_spin_moment_mu_B": 0, "new_bonds_angstrom": {"Al119–O139": 1.97, "Al119–F243": 1.85, "O126–Al192": 1.86, "Al242–F243": 1.8}, "broken_bonds_angstrom": {"O126–Al213": 2.92, "Al135–O139": 2.85}}, {"eV_higher": 0.72, "net_spin_moment_mu_B": 0, "new_bonds_angstrom": {"Al119–O155": 2.01, "Al119–F243": 1.86, "O126–Al192": 1.86, "Al242–F243": 1.83}, "broken_bonds_angstrom": {"O126–Al213": 2.95, "Al127–O155": 2.97, "O132–Al174": 2.49, "O172–Al190": 2.88, "Al182–O239": 2.54, "O193–Al195": 2.59}}, {"eV_higher": 0.99, "net_spin_moment_mu_B": 0, "new_bonds_angstrom": {"As97–Al242": 2.62, "Al119–F243": 1.77, "Al192–F243": 2.03}, "broken_bonds_angstrom": {"O172–Al190": 2.82}}]}, "charge −1": {"HSE06": [{"eV_higher": 0.1, "net_spin_moment_mu_B": 0, "new_bonds_angstrom": {"Al119–Al242": 2.54, "Al165–F243": 2.03, "Al192–F243": 1.86}, "broken_bonds_angstrom": {"O172–Al190": 2.77}}], "r²SCAN": [{"eV_higher": 0.15, "net_spin_moment_mu_B": 0, "new_bonds_angstrom": {"Al119–Al242": 2.55, "Al165–F243": 2.02, "Al192–F243": 1.87}, "broken_bonds_angstrom": {"O132–Al174": 2.5, "O172–Al190": 2.81}}, {"eV_higher": 0.27, "net_spin_moment_mu_B": 0, "new_bonds_angstrom": {"Al119–Al242": 2.57, "Al165–F243": 1.96, "Al226–F243": 1.93}, "broken_bonds_angstrom": {"O109–Al207": 2.55, "O172–Al190": 2.79}}]}}, "charges_tried_and_not_held_with_the_passivant": {"r²SCAN": {"0": "the charge or a change of bonds went elsewhere in the stack"}}, "run_times": ["r²SCAN relaxation in our DFT code, 44 runs (241 to 243 atoms): 144 to 1,214 s each on 16 vCPUs (AMD EPYC, Intel Xeon, Intel Xeon 6975P-C, Intel Xeon Platinum 8488C).", "search of the defect's forms with the learned potential PET-MAD, 6 runs (241 to 243 atoms): 302 to 585 s each on 16 vCPUs (AMD EPYC, Intel Xeon).", "r²SCAN single point with a search for lower states in our DFT code, 6 runs (241 to 243 atoms): 100 to 263 s each on 32 vCPUs (AMD EPYC, AMD EPYC 9755).", "r²SCAN rough single points on the proposed forms in our DFT code, 19 runs (241 to 243 atoms): 86 to 306 s each on 16 vCPUs (AMD EPYC, AMD EPYC 9755, Intel Xeon, Intel Xeon 6975P-C).", "relaxations with a learned potential, and not DFT, 8 runs (241 to 243 atoms): 6 to 19 s each on one shared H100.", "HSE06 relaxation in our DFT code (242 atoms): 32 s on one H200.", "HSE06 single point with a search for lower states in our DFT code (242 atoms): 48 s on one H200.", "HSE06 relaxation in our DFT code, 9 runs (241 to 243 atoms): 250 to 3,402 s each on 32 vCPUs (AMD EPYC, Intel Xeon).", "HSE06 single point with a search for lower states in our DFT code, 6 runs (241 to 243 atoms): 813 to 1,633 s each on 32 vCPUs (AMD EPYC, Intel Xeon).", "HISS single point with a search for lower states in our DFT code, 5 runs (241 to 242 atoms): 856 to 2,457 s each on 32 vCPUs (AMD EPYC, Intel Xeon).", "HISS single point with a search for lower states in our DFT code (242 atoms): 74 s on one H200.", "TASK single point with a search for lower states in our DFT code, 6 runs (241 to 242 atoms): 99 to 400 s each on 32 vCPUs (AMD EPYC, Intel Xeon)."]}